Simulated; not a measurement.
{"formula": "AgNb3O8", "space_group": "Ibam", "property": "large polarons", "method": {"name": "r²SCAN, by Fröhlich's model and Feynman's solution of it, from the band masses, the Born charges and the vibrations at Γ", "program": "dft", "known_error": "In our tests on six simple semiconductors and halides, the electrons' coupling lay within 20% of the value that follows from measurements in five (listed by Devreese, arXiv:cond-mat/0004497) and was half of it in CuCl (whose measured phonon we took from memory), and holes, edges of d or f bands and compounds of Pb, Bi or Po weren't tested."}, "notes": ["Masses are in electron masses, at the polar phonons' energy from each band edge, and α is the Fröhlich coupling. The model leaves out short-range forces, which can trap a carrier whatever its α.", "Here k is in the reciprocal vectors of the cell that is given.", "The remaining notes are on the crystal's structure and ground state.", "The measured crystal that matches it was made under high pressure, and may be only metastable at normal pressure.", "A real form can lie above another if it is made at high pressure or temperature. DFT can also misrank two forms, as r²SCAN puts rutile above anatase, and hcp Co above bcc.", "r²SCAN puts Cu's and Ag's filled d levels too high, so such a compound's gap is typically 0.8 to 1.5 eV too narrow, and can close."], "caution": "Some of these results are doubtful; see the notes after them.", "structure": {"cell": {"a": 7.396, "b": 10.359, "c": 7.048}, "sites": [["Ag", "4a", 0, 0, 0.25], ["Nb", "4b", 0.5, 0, 0.25], ["Nb", "8j", 0.2453, 0.2338, 0], ["O", "8j", 0.0124, 0.1684, 0], ["O", "8j", 0.1097, 0.5744, 0], ["O", "16k", 0.1924, 0.3581, 0.1994]], "relaxed_in": "r²SCAN", "starting_structure": "a measured one from the Crystallography Open Database"}, "values": {"electron_frohlich_coupling": 2.79, "electron_polaron_binding_meV": 191, "electron_polaron_mass_m_e": 3.5, "hole_frohlich_coupling": 4.16, "hole_polaron_binding_meV": 290, "hole_polaron_mass_m_e": 13, "mean_longitudinal_polar_phonon_meV": 66}, "ground_state": {"method": "r²SCAN", "program": "dft", "energy_above_hull_meV_per_atom": 9, "magnetic_order": "none"}, "notes_on_the_results": {"notes": ["ε∞ is 6.49 and ε₀ is 53.1, and 1/ε∞ − 1/ε₀, as a mean over directions, is 0.134. The longitudinal polar modes that screen most lie between 22 and 100 meV. One mean stands for them only roughly.", "Electrons, at a point near k = (0, 1, 0.17): the conductivity mass is 1.7, and α uses ⟨√m⟩² = 2.0. Summed over the polar modes, α is 2.79, and with a mean phonon of 66 meV the length √(ħ/2mω) is 5.4 Å. The polaron is bound by 191 meV, and its mass is 3.5. With the band's anisotropy, the coupling is taken to add to the polaron's mass as α = 3.33 would in a round band. By direction and band, the masses run from about 0.90 to 4.6 or more, so one mass stands for them only roughly. So heavy a carrier, with so short a length, may really be a small polaron, which this model doesn't describe.", "Holes, at the zone-boundary point k = (0, 1, 0): the conductivity mass is 4.1, and α uses ⟨√m⟩² = 4.2, over 2 bands. Summed over the polar modes, α is 4.16, and with a mean phonon of 66 meV the length √(ħ/2mω) is 3.7 Å. The polaron is bound by 290 meV, and its mass is 13. The bands' mixing, which is left out, would make the polaron heavier. By direction and band, the masses run from about 2.3 to 8.4 or more, so one mass stands for them only roughly. So heavy a carrier, with so short a length, may really be a small polaron, which this model doesn't describe.", "The remaining notes are on the crystal's structure and ground state.", "The crystal lies 9 meV per atom above another structure of this formula, one built by analogy with a form of AgTa₃O₈, in space group P2_1/c."]}, "run_times": {"this_property": ["r²SCAN DFPT Γ-point phonons, permittivity and Born charges with their ground state (24 atoms, 72 k-points, further k-points of its own for the field's response): 6 s on one H100 GPU.", "r²SCAN DFPT Γ-point phonons with their ground state (24 atoms, 6×6×6 k-mesh): 2.9 min on 16 vCPUs (AMD EPYC).", "r²SCAN single point with band energies, 2 runs (24 atoms, 45 k-points): 10 s (bands at 56 k-points) and 16 s (bands at 106 k-points) on 16 vCPUs (AMD EPYC).", "r²SCAN single point with band energies (24 atoms, 45 k-points, bands at 1 k-point): 9 s on 4 vCPUs (AMD EPYC).", "Together these used 53 vCPU-minutes and 6 s of an H100."]}}